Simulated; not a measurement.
{"material": "amorphous SiO₂/largely crystalline HfO₂ with an oxide layer of 75% Mg and 25% Ba", "family": "dipole layers between amorphous silica and largely crystalline hafnia", "design": {"dopant": "Mg", "codopant": "Ba", "share": 25}, "added_cations_1e14_per_cm2": {"Ba": 1.81, "Mg": 5.44}, "method": "Learned potentials made this structure. NEP89 quenched the two films, and PET-MAD relaxed them, and then, with every mass set to 25 u, melted the middle of the stack at 5000 K, held it at 3200 K for 4.5 ps, cooled it to 1400 K in 9 ps and then to 100 K, and relaxed it. r²SCAN in our DFT code at 500 eV (PAW, Γ point, dipole correction) then relaxed it for up to 12 steps, towards 0.12 eV/Å. Atoms tagged 0 stayed where the potentials put them, and those tagged 2 moved as one body. The undoped stacks' and crystalline oxides' values were calculated beforehand in our DFT code, with the same PAW files. A threshold shift is the vacuum step of a blank, which is the same stack with a layer of HfO₂, less this stack's.", "check_against_measurements": {"summary": "This method missed its check against measured shifts twice. At first, against the stack with no layer, only three of La, Al, Y, Mg and Sc had the right sign, where four were asked. The blank was brought in after that, and Ti, Ta, Sr and three lanthanides were tried, the last with Y standing in for them in the melt. Differences between layers were then 0.32 V off (root mean square), where 0.25 was allowed and predicting no change gives 0.44. Against the blank, ten of the 11 shifts were too negative, and two of the three measured as positive weren't reproduced. The most negative shift was about twice the largest reported for it, and for the four new elements with negative measured shifts, differences were no better than predicting none. So the check supports a large change's direction, and not its size. Most measured doses are unknown, and two values are inferred from abstracts. The other elements, and the gap, thickness and energy, are unchecked.", "properties": {"threshold shift": {"bar": "missed, with differences between layers 0.32 V off, where 0.25 was allowed and predicting no change gives 0.44, and two of three measured positive shifts not reproduced", "least_change_taken_as_resolved": "0.75 V"}}}, "limits": "There is no silicon channel, gate metal or fixed charge, and the layer was put at the interface by hand. The potentials have no explicit long-range electrostatics. PET-MAD's energies favour large dipoles more than r²SCAN's do, so it probably exaggerates differences between layers. The slab's free faces can set its gap. The melt's height is fixed by an assumed volume for each oxide, which the added thickness mostly repeats.", "zero_of_the_shifts": "The blank only adds HfO₂ to HfO₂, which should shift nothing, yet its vacuum step lies 0.26 ± 0.05 V from that of the stack with no layer, for an unknown cause. So the zero of these shifts is unsure by about that much, and those from the blank were mostly more negative than the measured ones.", "cells": 128, "threshold_shift_V": {"mean": -0.705, "standard_error": 0.079}, "added_thickness_angstrom": {"mean": 1.867, "standard_error": 0.024}, "slab_gap_r2SCAN_plus_HSE06_opening_eV": {"mean": 4.863, "standard_error": 0.045}, "energy_per_cation_from_crystalline_oxide_eV": {"mean": -0.422, "standard_error": 0.029}, "single_cells_shifts_V": [-0.63, -2.2, -1.45, -1.8, -1.44, 0.2, -0.05, -2.05, -1.96, 0.76, -0.25, 0.18, -0.95, -1.99, -1.34, -0.1, -0.88, -1.73, 0.91, -0.81, -0.78, -0.09, -2.21, 0.22, 0.04, -0.58, -1.96, -1.31, -1.28, 1.29, -1.7, 0.53, -1.24, -0.19, 0.17, -1.27, -0.58, -2.5, -0.68, -0.98, -1.6, -0.03, -2.04, -0.03, 0.31, -0.63, 0.73, 0.91, -0.54, -0.76, -0.9, -1.21, -1.77, 0.47, -0.96, -0.04, -1.32, -1.32, 0.47, 0.04, -0.56, -1.53, -0.11, -0.54, -1.9, 0.36, 0.22, -2.07, -2.06, 0.12, -1.02, 0.57, 0.67, -1.08, -0.26, -0.02, 0.08, -2.34, -1.65, -1.58, -1.23, 0.56, -2.27, -1.01, -0.21, -0.59, -1.02, -0.59, -1.66, -0.66, -0.42, -1.0, 0.96, 0.75, -1.36, -1.36, 0.16, -0.23, -0.47, -3.49, -0.63, -0.93, -1.51, -0.23, 0.33, 0.9, -0.74, -0.56, -0.79, -1.12, -0.01, -1.27, -1.87, -0.02, -0.91, 0.3, -1.12, -0.55, -0.3, -0.46, -0.18, -0.92, -1.34, -0.27, -0.15, -1.59, 0.03, -1.59], "report": "Means over 128 cells, each ± its standard error. Of its oxygens, 61% also bind Si and 52% Hf. Its depths have a standard deviation of 1.7 Å.\nMg: effective coordination number 4.1, with Mg–O bonds of 2.01 Å. Of its oxygens, 57% also bind Si and 54% Hf. Its depths have a standard deviation of 2.1 Å.\nAgainst the stack with no layer, Si–O–Si bridges change by −2.8 ± 0.2 a cell, and oxygens on just one Si by +5.7 ± 0.3. Against the blank, whose HfO₂ itself opens about two bridges, they change by −0.7 ± 0.2 and +1.6 ± 0.3.\nThickness added to the stack with no layer: +1.87 ± 0.02 Å. The melt was held 1.93 Å taller, by an assumed 26.6 Å³ for each added cation with its oxygen, so this thickness mostly repeats an input.\nGap of the whole slab: 4.86 ± 0.05 eV, against 5.09 in the blank. It is r²SCAN's mean of 3.86 eV, plus the 1.00 eV that HSE06 adds in 4 of the cells.\nIn r²SCAN the highest filled state lies 95% on O, with 28% in the two unmelted outer layers. In r²SCAN the lowest empty state lies 51% on O, 35% on Hf, 8% on Si, with 57% in the two unmelted outer layers. A state's shares are as our DFT code divides it among the atoms, and another division would give other shares.\nEnergy to take in a cation from BaO (space group 225, relaxed in r²SCAN in VASP) and MgO (space group 225, relaxed in r²SCAN in VASP): −0.42 ± 0.03 eV. It includes what the fast quench leaves in the glass.\nr²SCAN's root mean square force on the melted atoms was 0.20 eV/Å before it relaxed them. The largest force left in a cell has a median of 0.10 eV/Å, and is at most 1.06.", "run_times": ["melt and quench of 2 cells with the learned potential PET-MAD, 64 runs (160 atoms): 1,922 to 4,741 s each on 4 vCPUs (AMD EPYC, Intel Xeon).", "r²SCAN relaxation in our DFT code, 128 runs (160 atoms): 96 to 1,049 s each on 16 vCPUs (AMD EPYC, Intel Xeon).", "HSE06 single point in our DFT code, 4 runs (160 atoms): 416 to 700 s each on 16 vCPUs (AMD EPYC, Intel Xeon)."]}